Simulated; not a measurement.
{"subject": "a clean grain boundary", "material": "Mo (bcc)", "boundary": "Σ51 (772)[1-10] symmetric tilt boundary", "method": "Plane-wave PAW DFT in our DFT code, at 0 K, without vibrations or spin–orbit coupling. The cell is a periodic bicrystal of 78 atoms, with two equivalent boundaries about 12 Å apart. r²SCAN relaxed its atoms (to 0.01 eV/Å, from a shaken start in place of the program's test for saddles) and its third vector, with the other two held at r²SCAN's bulk lattice. The boundary's energy is the bicrystal's excess over the perfect crystal, on the same k-points in the plane. The work of separation is the energy to part one boundary into two faces in the same repeat, so it has no plastic work and no larger reconstruction. The faces are as the cut leaves them, and may keep part of the boundary. r²SCAN relaxed the faces on a coarser mesh, and their energy is on the bicrystal's. The values in PBEsol and RPBE are single points on r²SCAN's structures, scaled evenly to each method's own bulk volume. The bicrystal's mesh has 64 k-points, a Gaussian smearing of 0.15 eV is extrapolated to none, and the smooth cutoff's middle is 450 eV in r²SCAN, 450 eV in PBEsol and 450 eV in RPBE. The search for lower electronic states was on for these energies.", "search": "Potentials only proposed the structures. 1,020 trials, many with annealing, varied the grains' slide and the boundary's number of atoms, in repeats of up to 2 coincidence cells. Most ran on the learned potential NEP89, and the learned potential PET-MAD ranked the best. The first two searches, which were independent, ended on the same energy. r²SCAN relaxed 4 candidates, and this is the lowest that ended soundly, or the simplest within 0.003 J/m² plus 0.7% of it. The cut is the weakest that the potential found among 75 flat and wavy ones, with the two weakest compared in r²SCAN.", "lab_check": "This sort missed its lab check, of clean boundaries in metals. The median of three of our higher-energy boundaries stood for a polycrystal. The energies were measured hot, and ours are at 0 K. Works of separation are unchecked.", "our_tests": "These are of samples from all our crystals. Of 62 boundaries searched again, about three times as long and from other seeds, 4 fell by 3 to 5% in energy and no other by over 1%. In 30, grains 1.7 times as thick changed the energy by 1.3% on average (at most 6.5%), and the excess volume by 0.03 Å (10% of its mean). Relaxing 13 again, with no symmetry and the program's own tolerances and test for saddles, left 12 within 0.5%, while one grain of the other transformed. On six, VASP's r²SCAN was within 3% of our DFT code's in the work of separation, and in the energy within 4%, or 0.003 J/m² for a twin of 0.02.", "geometry": {"relation": "The upper grain is the lower one turned by 180° about the boundary's normal.", "disorientation_deg": 22.8, "lower_grain's_directions": {"x": "[1-10]", "y": "[11-7]"}, "r²SCAN_lattice_constants_A": [3.151, 3.151, 3.151], "in_series": ["symmetric tilt about [1-10], at 157.2° (the tilt angle, which is 0° on (001))"]}, "boundary_energy_J_m2": {"r²SCAN": 2.039, "PBEsol": 1.99, "RPBE": 1.823}, "work_of_separation_J_m2": {"r²SCAN": 4.4, "PBEsol": 4.68, "RPBE": 3.79}, "agreement": "The methods agree on the sign of the boundary's energy, and span 11% of r²SCAN's value. The methods agree on the sign of the work of separation, and span 20% of r²SCAN's value.", "r²SCAN_form": {"about": "A bond joins atoms within 3.8 Å. An atom is disturbed if its nearest shells, of twelve or more atoms, lie, as a root mean square, over a tenth of the shortest bond from their places in either grain. A hole's radius is the distance from its middle to the nearest nucleus. Counts are for one boundary.", "excess_volume_A3_per_A2": 0.26, "repeat_in_coincidence_cells": 1, "repeat's_area_A2": 50.1, "the_boundary's_plane_is": "a glide plane", "disturbed_atoms_per_nm2": 31.9, "net_bonds_missing_per_nm2": 8.0, "bonds_cut_in_separation_per_nm2": 55.9, "shortest_distances_A": {"bicrystal": {"Mo–Mo": 2.42}, "bulk": {"Mo–Mo": 2.73}}, "roomiest_hole's_radius_A": {"bicrystal": 2.14, "bulk": 1.76}}, "r²SCAN_sites": {"about": "The 12 most disturbed of the boundary's unlike sites, and then the bulk's.", "columns": ["element", "height_over_the_boundary_A", "in_each_repeat", "bonds", "shortest_bond_A", "mean_bond_A", "voronoi_volume_A3", "bader_charge_e"], "rows": [["Mo", 0.61, 2, 11, 2.42, 2.79, 15.3, -0.18], ["Mo", 0.6, 2, 13, 2.6, 2.91, 16.1, -0.11], ["Mo", 0.67, 2, 15, 2.75, 3.06, 17.7, 0.06], ["Mo", 2.31, 2, 12, 2.46, 2.83, 15.5, -0.11], ["Mo", 1.07, 2, 15, 2.68, 3.07, 18.0, 0.12], ["Mo", 1.84, 2, 14, 2.6, 3.02, 16.9, -0.03], ["Mo", 2.59, 2, 14, 2.66, 2.94, 16.1, 0.07], ["Mo", 1.63, 2, 14, 2.42, 2.95, 15.9, 0.05], ["Mo", 2.83, 2, 14, 2.6, 2.9, 15.5, 0.01], ["Mo", 3.0, 2, 14, 2.68, 2.93, 15.8, -0.02], ["Mo", 3.3, 2, 14, 2.71, 2.93, 16.1, 0.02], ["Mo", 3.65, 2, 14, 2.72, 2.92, 15.9, 0.03], ["Mo", "bulk", null, 14, 2.73, 2.91, 15.6, 0.0]]}, "r²SCAN_other_forms": [{"repeat_in_coincidence_cells": 2, "boundary_energy_J_m2": 2.093, "excess_volume_A3_per_A2": 0.19}, {"repeat_in_coincidence_cells": 1, "boundary_energy_J_m2": 2.106, "excess_volume_A3_per_A2": 0.25}], "r²SCAN_structure": {"about": "The relaxed bicrystal, in Cartesian Å. One boundary lies at z = 12.43, and the other at about 0.", "cell": [[4.456, 0.0, 0.0], [0.0, 11.251, 0.0], [0.0, 0.0, 24.865]], "atoms": ["Mo 0.00 8.35 0.60", "Mo 2.23 9.88 0.61", "Mo 2.23 6.71 0.67", "Mo 0.00 5.14 1.07", "Mo 2.23 3.33 1.63", "Mo 0.00 1.84 1.84", "Mo 2.23 0.42 2.31", "Mo 0.00 10.13 2.59", "Mo 2.23 8.53 2.83", "Mo 0.00 7.00 3.00", "Mo 2.23 5.46 3.30", "Mo 0.00 3.93 3.65", "Mo 2.23 2.38 4.05", "Mo 0.00 0.84 4.41", "Mo 2.23 10.53 4.75", "Mo 0.00 9.00 4.99", "Mo 2.23 7.45 5.24", "Mo 0.00 5.90 5.52", "Mo 2.23 4.35 5.85", "Mo 0.00 2.81 6.22", "Mo 2.23 1.27 6.58", "Mo 0.00 10.97 6.91", "Mo 2.23 9.43 7.19", "Mo 0.00 7.88 7.44", "Mo 2.23 6.34 7.68", "Mo 0.00 4.79 8.02", "Mo 2.23 3.25 8.38", "Mo 0.00 1.70 8.78", "Mo 2.23 0.16 9.13", "Mo 0.00 9.87 9.43", "Mo 2.23 8.35 9.61", "Mo 0.00 6.74 9.85", "Mo 2.23 5.21 10.12", "Mo 0.00 3.79 10.59", "Mo 2.23 2.30 10.81", "Mo 0.00 0.48 11.37", "Mo 2.23 10.17 11.76", "Mo 2.23 6.99 11.82", "Mo 0.00 8.53 11.83", "Mo 0.00 2.90 13.04", "Mo 2.23 1.37 13.04", "Mo 2.23 4.54 13.11", "Mo 0.00 6.11 13.50", "Mo 2.23 7.92 14.06", "Mo 0.00 9.41 14.28", "Mo 2.23 10.84 14.74", "Mo 0.00 1.12 15.02", "Mo 2.23 2.72 15.26", "Mo 0.00 4.25 15.43", "Mo 2.23 5.79 15.73", "Mo 0.00 7.32 16.08", "Mo 2.23 8.88 16.49", "Mo 0.00 10.41 16.84", "Mo 2.23 0.72 17.19", "Mo 0.00 2.25 17.42", "Mo 2.23 3.80 17.67", "Mo 0.00 5.35 17.95", "Mo 2.23 6.90 18.28", "Mo 0.00 8.44 18.65", "Mo 2.23 9.98 19.02", "Mo 0.00 0.28 19.35", "Mo 2.23 1.82 19.62", "Mo 0.00 3.37 19.88", "Mo 2.23 4.91 20.11", "Mo 0.00 6.46 20.45", "Mo 2.23 8.00 20.81", "Mo 0.00 9.55 21.21", "Mo 2.23 11.09 21.57", "Mo 0.00 1.38 21.87", "Mo 2.23 2.90 22.04", "Mo 0.00 4.51 22.28", "Mo 2.23 6.04 22.55", "Mo 0.00 7.46 23.02", "Mo 2.23 8.95 23.24", "Mo 0.00 10.77 23.80", "Mo 2.23 1.08 24.19", "Mo 2.23 4.26 24.26", "Mo 0.00 2.72 24.26"]}, "run_times": ["search for the boundary's low forms, on the learned potential NEP89 (in LAMMPS) and the learned potential PET-MAD, 2 runs: 341 to 366 s each on 16 vCPUs (AMD EPYC).", "r²SCAN relaxation of the bulk, in our DFT code (1 atoms): 12 s on 16 vCPUs (AMD EPYC).", "r²SCAN relaxation of one form of the boundary, with single points of it and of the perfect crystal, in our DFT code, 3 runs (78 to 80 atoms): 240 to 275 s each on 16 vCPUs (AMD EPYC).", "r²SCAN relaxation of one form of the boundary, with single points of it and of the perfect crystal, in our DFT code (162 atoms): 665 s on 32 vCPUs (AMD EPYC).", "r²SCAN single points of the bicrystal and the perfect crystal, in our DFT code, 2 runs (78 to 80 atoms): 761 to 2,182 s each on 16 vCPUs (AMD EPYC).", "search for the weakest cut, on the learned potential PET-MAD (78 atoms): 57 s on 16 vCPUs (AMD EPYC).", "r²SCAN relaxation and single point of the cleaved cell, in our DFT code, 2 runs (78 atoms): 1,694 to 2,725 s each on 16 vCPUs (AMD EPYC).", "PBEsol relaxation of the bulk, in our DFT code (1 atoms): 13 s on 16 vCPUs (AMD EPYC).", "PBEsol single points of the bicrystal and the perfect crystal, in our DFT code (78 atoms): 653 s on 16 vCPUs (AMD EPYC).", "PBEsol single point of the cleaved cell, in our DFT code (78 atoms): 966 s on 16 vCPUs (AMD EPYC).", "RPBE relaxation of the bulk, in our DFT code (1 atoms): 13 s on 16 vCPUs (AMD EPYC).", "RPBE single points of the bicrystal and the perfect crystal, in our DFT code (78 atoms): 419 s on 16 vCPUs (AMD EPYC).", "RPBE single point of the cleaved cell, in our DFT code (78 atoms): 1,022 s on 16 vCPUs (AMD EPYC).", "r²SCAN single points of the bicrystal and the perfect crystal, in our DFT code (162 atoms): 3,991 s on 32 vCPUs (Intel Xeon)."]}